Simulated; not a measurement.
{"formula": "Ba2LaGaS5", "space_group": "P-1", "property": "large polarons", "method": {"name": "r²SCAN+rVV10, by Fröhlich's model and Feynman's solution of it, from the band masses, the Born charges and the vibrations at Γ, with the response to a field in r²SCAN", "program": "dft", "known_error": "In our tests on six simple semiconductors and halides, the electrons' coupling lay within 20% of the value that follows from measurements in five (listed by Devreese, arXiv:cond-mat/0004497) and was half of it in CuCl (whose measured phonon we took from memory), and holes, edges of d or f bands and compounds of Pb, Bi or Po weren't tested."}, "notes": ["Masses are in electron masses, at the polar phonons' energy from each band edge, and α is the Fröhlich coupling. The model leaves out short-range forces, which can trap a carrier whatever its α.", "Here k is in the reciprocal vectors of the cell that is given.", "The remaining notes are on the crystal's structure and ground state.", "The gap in r²SCAN+rVV10 is typically 20 to 30% too narrow, by our tests."], "structure": {"cell": {"a": 7.063, "b": 8.651, "c": 9.284, "alpha": 104.33, "beta": 102.83, "gamma": 108.19}, "sites": [["Ba", "2i", 0.1314, 0.4761, 0.2994], ["Ba", "2i", 0.1744, 0.9946, 0.3028], ["La", "2i", 0.4925, 0.2317, 0.9945], ["Ga", "2i", 0.3006, 0.3681, 0.6823], ["S", "2i", -0.0093, 0.2366, 0.4912], ["S", "2i", 0.1952, 0.9045, 0.9482], ["S", "2i", 0.2, 0.4014, 0.9094], ["S", "2i", 0.4788, 0.6383, 0.6822], ["S", "2i", 0.4893, 0.1959, 0.6761]], "relaxed_in": "r²SCAN+rVV10", "starting_structure": "a guess, made by putting other elements into another crystal's structure, and relaxing or resizing it with learned potentials"}, "values": {"electron_frohlich_coupling": 2.2, "electron_polaron_binding_meV": 69, "electron_polaron_mass_m_e": 1.1, "hole_frohlich_coupling": 3.14, "hole_polaron_binding_meV": 101, "hole_polaron_mass_m_e": null, "mean_longitudinal_polar_phonon_meV": 31}, "ground_state": {"method": "r²SCAN+rVV10", "program": "dft", "energy_above_hull_meV_per_atom": 12, "magnetic_order": "none"}, "notes_on_the_results": {"notes": ["ε∞ is 4.94 and ε₀ is 12.1, and 1/ε∞ − 1/ε₀, as a mean over directions, is 0.120. The longitudinal polar modes that screen most lie between 16 and 44 meV.", "Electrons, at the zone-boundary point k = (0.5, 0, −0.5): the conductivity mass is 0.68, and α uses ⟨√m⟩² = 0.72. Summed over the polar modes, α is 2.20, and with a mean phonon of 30 meV the length √(ħ/2mω) is 13.2 Å. The polaron is bound by 68.9 meV, and its mass is 1.1. By direction and band, the masses run from about 0.46 to 1.5 or more, so one mass stands for them only roughly.", "Holes, at Γ: the conductivity mass is 1.1, and α uses ⟨√m⟩² = 1.5. Summed over the polar modes, α is 3.14, and with a mean phonon of 31 meV the length √(ħ/2mω) is 9.1 Å. The polaron is bound by 101 meV, and its mass is 3.1. With the band's anisotropy, the coupling adds to the polaron's mass, to first order, as α = 4.84 would in a round band. By direction and band, the masses run from about 0.32 to 4.8 or more, so one mass stands for them only roughly. The band is no ellipsoid, and by a rough estimate its warping could change the polaron's mass by over a fifth. So the polaron's mass counts as no value. Another valley at the zone-boundary point k = (0, 0, 0.5), 0.12 eV further from the gap, is left out.", "Each band within 0.12 eV of an edge is calculated out to 0.4 Å⁻¹ from it, and interpolated smoothly between the calculated directions. The conductivity mass is from the carriers' mean squared speed in those bands, by Boltzmann's weights. Their kT is set to two fifths of the phonons' energy, so that a parabolic band's current would be carried at that energy.", "For the coupling and the range of masses, a band is taken as a parabola in each direction, which understates α and the polaron's mass where it flattens further out. Where it doesn't reach the phonons' energy, the parabola is fitted where it comes nearest to that, and is rough. In the coupling, a split-off band counts by its Boltzmann factor at 300 K, or is left out if it's over 0.04 eV away and flat in some direction. A polaron's mass is the conductivity mass times the factor that Feynman's whole solution gives for the ellipsoid that best fits its band.", "The remaining notes are on the crystal's structure and ground state.", "The crystal lies 12 meV per atom above another structure of this formula, one from our own calculations in space group Ima2."]}, "run_times": {"this_property": ["r²SCAN+rVV10 finite-difference Γ-point phonons with their ground state (18 atoms, 36 k-points): 7.7 min on 16 vCPUs (AMD EPYC).", "r²SCAN DFPT permittivity and Born charges with their ground state (18 atoms, 36 k-points, further k-points of its own for the field's response): 31 s on 16 vCPUs (AMD EPYC).", "r²SCAN+rVV10 single point with band energies, 5 runs (18 atoms, 24 k-points): from 8 s (bands at 7 k-points) to 35 s (bands at 189 k-points) on 16 vCPUs (AMD EPYC), summing to 87 s.", "r²SCAN+rVV10 single point with band energies (18 atoms, 24 k-points, bands at 190 k-points): 18 s on 16 vCPUs (Intel Xeon).", "Together these used 2.7 vCPU-hours."]}}